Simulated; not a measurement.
{"formula": "Li5CeTe4", "space_group": "Immm", "property": "Bader charges", "method": {"name": "r²SCAN+rVV10, with Bader's analysis of the density", "program": "our DFT code", "known_error": "In our tests on over 100 crystals, our DFT code's and VASP's mean charges of an element differed by 0.01 e in the median, and by about 0.3 e at most, in perchlorates, where our DFT code's match a calculation with all the electrons."}, "notes": ["Sites are numbered by element in the order of the structure's list, and are given only where an element's atoms differ by 0.05 e or more.", "A Bader charge is not an oxidation state: in a salt it's usually smaller, and in an alloy it also counts how the atoms share the space.", "Our own script averages the atoms' charges, and gives any maximum of the density on a bond between two like atoms of a non-metal or metalloid to those atoms.", "The values leave out spin–orbit coupling.", "The remaining notes are on the crystal's structure and ground state.", "r²SCAN leaves the 4f electron of trivalent Ce at the Fermi level, which can make an insulator a metal. A partly filled 4f shell has several states in r²SCAN, and a calculation can end in one that is up to 0.1 eV per atom above the lowest.", "r²SCAN+rVV10 can choose the wrong magnetic order, or give one to a crystal that really has none."], "caution": "The crystal's structure or ground state is in some doubt; see the notes after the results.", "structure": {"cell": {"a": 4.484, "b": 8.185, "c": 14.897}, "sites": [["Li", "2a", 0, 0, 0], ["Li", "8l", 0, 0.2007, 0.3181], ["Ce", "2d", 0.5, 0, 0.5], ["Te", "4h", 0, 0.2698, 0.5], ["Te", "4j", 0.5, 0, 0.2809]], "relaxed_in": "r²SCAN+rVV10", "starting_structure": "a calculated one from the Alexandria database"}, "values": {"mean_charges_e": {"Li": 0.88, "Ce": 1.68, "Te": -1.52}, "charges_of_unlike_sites_e": {"Te1": -1.43, "Te2": -1.62}, "mean_basin_volumes_Å3": {"Li": 4.3, "Ce": 22.4, "Te": 57.1}}, "ground_state": {"method": "r²SCAN+rVV10", "program": "our DFT code", "energy_above_hull_meV_per_atom": 49, "magnetic_order": "antiferromagnetic"}, "notes_on_the_results": {"notes": ["The remaining notes are on the crystal's structure and ground state.", "Beside the open 4f shell of trivalent Ce, the gap in r²SCAN+rVV10 usually opens at the 4f levels, and one of this size was typically a third of HSE06's in our tests."]}, "run_times": {"this_property": ["Our DFT code, r²SCAN+rVV10 single point with Bader charges (20 atoms, 96 k-points, spin-polarised): 1.9 min on 16 vCPUs (Intel Xeon)."]}}